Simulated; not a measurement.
{"formula": "CoFePaO6", "space_group": "P4_2nm", "property": "magnetic ground state among collinear orders", "method": {"name": "r²SCAN+U (U = 2.3 eV on Co and 2.5 eV on Fe)", "program": "dft", "known_error": "On oxides and halides with a U in our tests, it told rightly whether a magnet has a net moment or is an antiferromagnet in 158 of 184, missed measured ordered moments by 0.3 μB on average, and gave an order to 10 of 11 that really have none."}, "notes": ["The moments are spins alone, and a site's is that within a sphere whose radius is about 0.4 of its atom's shortest bond.", "A label such as O1 counts that element's sites, in the structure's order.", "The values with spin–orbit coupling rest on a further run, with no atom moved and the spins started along c. All the others leave it out.", "Few compounds of Pa have been made, so a missing competing phase is likelier than usual.", "In our tests on oxides, the gap in r²SCAN with a U missed measured ones by 0.5 eV on average, and was about as often too wide as too narrow."], "caution": "Some of these results are doubtful; see the notes after them.", "structure": {"cell": {"a": 4.7, "c": 9.365}, "sites": [["Co", "2a", 0, 0, 0], ["Fe", "2a", 0, 0, 0.3336], ["Pa", "2a", 0, 0, 0.6678], ["O", "4c", 0.1763, 0.1763, 0.1593], ["O", "4c", 0.1977, 0.1977, 0.8501], ["O", "4c", 0.2125, 0.2125, 0.492]], "relaxed_in": "r²SCAN+U (U = 2.3 eV on Co and 2.5 eV on Fe)", "starting_structure": "a calculated one from the Alexandria database"}, "values": {"magnetic_order": "ferromagnetic", "kind_of_order_is_decided_in_this_method": true, "net_moment_μB_per_formula_unit": 6.0, "magnetisation_T": 0.68, "site_moments_μB": {"Co": 1.35, "Fe": 3.94, "O1": 0.05, "O3": 0.04}, "with_spin_orbit": {"sizes_of_spin_moments_μB": {"Co": 1.36, "Fe": 3.94}, "net_spin_moment_μB_per_formula_unit": 6.01}, "without_it_on_the_same_k_points": {"sizes_of_spin_moments_μB": {"Co": 1.35, "Fe": 3.94}, "net_spin_moment_μB_per_formula_unit": 6.0}, "list_of_orders": [{"order": "parallel spins", "energy_meV_per_magnetic_atom": 0}, {"order": "spins opposed in none of the Co–Fe pairs at 3.12 Å, 1/4 at 3.67 Å and half of the Co–Co pairs at 4.70 Å", "energy_meV_per_magnetic_atom": 10.1}, {"order": "spins opposed in none of the Co–Fe pairs at 3.12 Å, half at 3.67 Å and all of the Co–Co pairs at 4.70 Å", "energy_meV_per_magnetic_atom": 14.5}, {"order": "spins opposed in all of the Co–Fe pairs at 3.12 Å, none at 3.67 Å and none of the Co–Co pairs at 4.70 Å", "energy_meV_per_magnetic_atom": 15.0}, {"order": "Co opposed to Fe (spins opposed in all of the Co–Fe pairs at 3.12 Å, all at 3.67 Å and none of the Co–Co pairs at 4.70 Å) (0.9 μB on Co)", "energy_meV_per_magnetic_atom": 62}]}, "ground_state": {"method": "r²SCAN+U", "program": "dft", "energy_above_hull_meV_per_atom": 171}, "notes_on_the_results": {"notes": ["By their coarse meshes of k-points, the list's energies can be several meV off.", "This is the lowest state found from 20 collinear starts. The list's distances and energies, per Co or Fe atom, are from rougher runs with fewer k-points, on the structure relaxed from parallel spins. With the two compared states relaxed and with the full k-points, the best other state of short period (spins opposed in all of the Co–Fe pairs at 3.12 Å, none at 3.67 Å and none of Co–Co at 4.70 Å) lies 13.8 meV per Co or Fe atom higher. An order that turns over less often, as with two layers up and two down, or unevenly, as with one spin in four, lies closer to parallel spins, at +8.3 meV per Co or Fe atom with the full k-points, but isn't counted as the best other state. At least one more order whose period is longer than the shortest in its direction lies closer too, and isn't counted either. The list leaves out further states, from +21 up.", "The electrons with a U may settle in several states, and this is the lowest that a search found in this cell. A run that starts from free atoms' orbitals, with high parallel spins, ends instead in a metal. That lies 68 meV per atom above the lowest state that a search of the orbitals finds, with both on a starting guess that a learned potential had relaxed and DFT hadn't."]}}